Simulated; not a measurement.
{"formula": "RbSc(SeO3)2", "space_group": "P6_3mc", "property": "relaxed structure and ground state", "method": {"name": "PBEsol", "program": "VASP 6.6.1", "in_general": "The crystal is relaxed with density functional theory in VASP, a plane-wave PAW code, using PBEsol, a GGA functional, with spin. DFT starts from a learned potential's guess (PET-MAD or PET-OMat) where that lies near the starting structure, and from the starting structure too where the guess goes far. A few collinear magnetic orders are tried wherever a moment survives, and the relaxation keeps the starting symmetry unless such an order lowers it. All this is at 0 K, for perfectly ordered crystals, without zero-point energy, spin–orbit coupling, a Hubbard U or long-range dispersion forces. VASP gives the energies, forces and stresses, and our own optimiser moves the atoms and the cell, with the stress corrected for the finite cutoff."}, "structure": {"cell": {"a": 5.621, "c": 12.168}, "sites": [["Rb", "2b", "1/3", "2/3", 0], ["Sc", "2b", "1/3", "2/3", 0.3104], ["Se", "2a", 0, 0, 0.3449], ["Se", "2b", "1/3", "2/3", 0.6521], ["O", "6c", 0.157, 0.843, 0.4107], ["O", "6c", 0.4919, 0.5081, 0.7121]], "relaxed_in": "PBEsol", "starting_structure": "a measured one from the Crystallography Open Database", "before_relaxation": {"space_group": "P6_3mc", "cell": {"a": 5.593, "c": 12.233}, "sites": [["Rb", "2b", "1/3", "2/3", 0], ["Sc", "2b", "1/3", "2/3", 0.31], ["Se", "2a", 0, 0, 0.346], ["Se", "2b", "1/3", "2/3", 0.6551], ["O", "6c", 0.1559, 0.8441, 0.4097], ["O", "6c", 0.4894, 0.5106, 0.7129]]}}, "values": {"volume_Å3_per_atom": 16.64, "density_g_per_cm3": 3.83, "formation_energy_eV_per_atom": -1.811, "band_gap_eV": 4.2, "least_direct_gap_eV": 4.22, "magnetic_order": "none"}, "measured": ["Measured at 298 K: a = 5.593 Å and c = 12.233 Å (Song and Ok, Inorganic Chemistry, 2015; COD 4342920). The relaxed volume is 0.5% larger. In the measured cell, the relaxed fractional coordinates put every atom within 0.04 Å of its measured place."], "notes_on_the_results": {"notes": ["Relaxed RbSc(SeO₃)₂: space group P6_3mc, 20 atoms in the primitive cell, 16.64 Å³ per atom, 3.83 g/cm³", "Neighbours: Rb has 9 O (6 at 3.01 and 3 at 3.09 Å). Sc has 6 O (3 at 2.08 and 3 at 2.11 Å) [ScO₆ octahedron]. Se1 has 3 O at 1.72 Å [SeO₃ trigonal pyramid]. Se2 has 3 O at 1.71 Å [SeO₃ trigonal pyramid]. O1 has 1 Se at 1.72 Å, 1 Sc at 2.11 Å (Se–O–Sc 117°) and 2 Rb at 3.01 Å. O2 has 1 Se at 1.71 Å, 1 Sc at 2.08 Å (Se–O–Sc 170°) and 1 Rb at 3.09 Å. The shortest Rb–Sc distance is 3.78 Å.", "Formation energy: −1.811 eV per atom, from bcc Rb (space group Im-3m), hcp Sc (space group P6_3/mmc), trigonal Se (space group P3_121) and O₂ molecules.", "Magnetism: no moments survive from a start with parallel spins.", "Band gap (PBEsol): 4.20 eV, indirect, from a point near k = (0.13, 0.04, 0) to Γ. At their nearest, the two edges' k-points lie 0.19 Å⁻¹ apart. The least direct gap is 4.22 eV, at Γ. Here k is in the reciprocal axes of the conventional cell."]}, "run_times": {"this_calculation": ["VASP, PBEsol single point, 2 runs (20 atoms): 85 s (81 k-points) and 3.8 min (32 k-points, spin-polarised, light settings) on 32 vCPUs (AMD EPYC).", "The learned potential PET-OMat, finite-difference Hessian to precondition DFT's relaxation (20 atoms): 10 s on 4 vCPUs (AMD EPYC).", "VASP, PBEsol relaxation (20 atoms, 32 k-points, 4 steps): 3.2 min on 32 vCPUs (AMD EPYC).", "VASP, PBEsol single point with band energies (20 atoms, 32 k-points, bands at 57 k-points): 5.2 min on 32 vCPUs (Intel Xeon).", "Together these used 7.2 vCPU-hours."]}}